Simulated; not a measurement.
{"formula": "Sr2Pd5Sn4", "space_group": "Fmmm", "property": "Bader charges", "method": {"name": "r²SCAN, with Bader's analysis of the density", "program": "our DFT code", "known_error": "In our tests on over 100 crystals, our DFT code's and VASP's mean charges of an element differed by 0.01 e in the median, and by about 0.3 e at most, in perchlorates, where our DFT code's match a calculation with all the electrons."}, "notes": ["Sites are numbered by element in the order of the structure's list, and are given only where an element's atoms differ by 0.05 e or more.", "A Bader charge is not an oxidation state: in a salt it's usually smaller, and in an alloy it also counts how the atoms share the space.", "Our own script averages the atoms' charges, and gives any maximum of the density on a bond between two like atoms of a non-metal or metalloid to those atoms.", "Electrons between the atoms, as in an electride, count as an atom's unless the density has a maximum there.", "The values leave out spin–orbit coupling."], "structure": {"cell": {"a": 6.087, "b": 10.514, "c": 15.952}, "sites": [["Sr", "8i", 0, 0, 0.3638], ["Pd", "4a", 0, 0, 0], ["Pd", "8e", 0.25, 0.25, 0], ["Pd", "8f", 0.25, 0.25, 0.25], ["Sn", "16m", 0, 0.1591, 0.128]], "relaxed_in": "r²SCAN", "starting_structure": "a calculated one from the Alexandria database"}, "values": {"mean_charges_e": {"Sr": 1.45, "Pd": -0.74, "Sn": 0.19}, "charges_of_unlike_sites_e": {"Pd1": -0.69, "Pd2": -0.67, "Pd3": -0.83}, "mean_basin_volumes_Å3": {"Sr": 20.7, "Pd": 23.8, "Sn": 23.7}}, "ground_state": {"method": "r²SCAN", "program": "our DFT code", "energy_above_hull_meV_per_atom": 69, "magnetic_order": "none"}, "run_times": {"this_property": ["Our DFT code, r²SCAN single point with Bader charges (11 atoms, 384 k-points): 17 s on 16 vCPUs (Intel Xeon)."]}}